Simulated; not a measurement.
{"formula": "Ba4Pa3VO12", "space_group": "Im-3m", "property": "optical response and colour of a metal", "method": {"name": "r²SCAN", "program": "dft", "known_error": "In our tests on 21 metals, its reflectance near 633 nm missed the measured one by 4 percentage points in the median, but by 19 to 28 in copper, TiN and AuAl₂, and in an earlier test by 38 in VN."}, "notes": ["The spectrum is that of independent particles, without local fields or spin–orbit coupling. The free electrons' damping isn't calculated, but taken as 0.1 eV. The transitions between bands are smeared by 0.1 eV, and their lifetimes, which would smooth peaks and dips, are left out.", "A reflectance is a flat surface's at normal incidence, and the colour is that of its mirror reflection in daylight. They and ε are means over polarisations. The film is free-standing and has that mean ε, and the sunlight is AM1.5G. The sphere is far smaller than the wavelength, and a value for a range is a mean over photon energy. The dip is the lowest clear local minimum from 390 to 750 nm, and its place is only rough.", "These are the figures of the magnetic order that is given, and can change much with that order. The plasma energy and colour can be far off if the moments are false. Correlation, which makes the electrons of a narrow f band heavier, is left out, so the real plasma energies are probably lower. r²SCAN misplaces the f levels of Pa, so the transitions from or to them are unreliable.", "The lowest plasmon is taken as the first energy at which ε₁ rises through zero with an ε₂ under 2, or under 5 if that zero is sharp. The strongest peak of energy loss can lie far higher.", "The remaining notes are on the crystal's structure and ground state.", "Few compounds of Pa have been made, so a missing competing phase is likelier than usual.", "Without a U, r²SCAN can turn an insulating oxide or halide with moments into a metal.", "r²SCAN can give a metal moments that are too large, or that the real one lacks, and can choose the wrong order."], "caution": "The crystal's structure or ground state is in some doubt; see the notes after the results.", "structure": {"cell": {"a": 8.74}, "sites": [["Ba", "8c", 0.25, 0.25, 0.25], ["Pa", "6b", 0, 0.5, 0.5], ["V", "2a", 0, 0, 0], ["O", "12d", 0.25, 0, 0.5], ["O", "12e", 0.2525, 0, 0]], "relaxed_in": "r²SCAN", "starting_structure": "a calculated one from the Alexandria database"}, "values": {"unscreened_plasma_energy_of_free_electrons_eV": 0.64, "lowest_plasmon_eV": 0.27, "interband_onset_eV": 1.64, "width_of_clear_window_above_plasmon_eV": 1.37, "reflectance_percent": {"450 nm": 13, "550 nm": 12, "633 nm": 18, "650 nm": 18}, "permittivity_at_633_nm": {"ε1": 5.1, "ε2": 2.2}, "dip_in_reflectance": {"wavelength_nm": 520, "reflectance_percent": 11}, "interband_ε2": {"0.5 eV": 0.08, "0.75 eV": 0.28, "1 eV": 0.29, "1.25 eV": 0.04, "1.5 eV": 0.53, "2 eV": 2.2, "3 eV": 0.61, "5 eV": 1.3}, "colour_CIELAB": {"L*": 43, "a*": 9, "b*": 2, "C*": 9}, "sunlight_absorbed_by_an_opaque_piece_percent": 86, "daylight_through_a_10_nm_film_percent": 83, "absorption_of_a_small_sphere_in_water_um2_per_um3": {"400 to 700 nm": 4.3, "700 to 1350 nm": 0.88}, "mean_interband_ε2_from_800_to_2500_nm": 0.25}, "ground_state": {"method": "r²SCAN", "program": "dft", "energy_above_hull_meV_per_atom": 77, "magnetic_order": "ferromagnetic"}, "notes_on_the_results": {"notes": ["With the transitions between bands, the lowest plasmon lies at 0.27 eV, where the mean ε₁ rises through zero and ε₂, with the free electrons' part, is 1.9.", "Up to 8 eV, the mean ε₂ of the transitions between bands has local peaks of 0.42 at 0.7 eV, 2.1 at 2.0 eV and 7.9 at 7.7 eV. It first reaches 1 at 1.64 eV. It stays under 1 from the plasmon up to 1.64 eV, which is a clear window of 1.37 eV.", "Between 0.5 and 5 eV, a small sphere of it in water absorbs with its most prominent peak at 2.20 eV, where its cross-section for each volume is 7.7 μm² per μm³ and ε is 4.0 + 2.0i. The sphere's plasmon needs ε₁ near −3.5 and a small ε₂.", "The remaining notes are on the crystal's structure and ground state.", "The V ions lie on a symmetry axis and, by a rough count from the net moment, may have their d level partly filled. Uniform strains that split it led to no clearly lower state, but no run started from a Jahn–Teller distortion that alternates from ion to ion. So r²SCAN could have missed a gap that needs such a distortion, or an order of the orbitals or charges.", "The ground state's Fermi level lies about 0.1 eV above a gap of about 0.5 eV, with 1 electron between them for every 20 atoms, and about 0.2 eV below a gap of about 0.4 eV, with 2 holes between them for every 20 atoms. r²SCAN puts the filled 5f levels of protactinium too high and the empty ones too low, which can close a gap, and then makes its magnetic order unreliable."]}, "run_times": {"this_property": ["r²SCAN single point with independent-particle optics (20 atoms, 256 k-points, 160 empty bands, k·p interpolation between the k-points, spin-polarised): 17 min on 16 vCPUs (Intel Xeon)."]}}